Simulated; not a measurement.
{"series": "the step H in the N vacancy → the vacancy + H on a nearby anion, in a cell of charge +2, at the N vacancy of GaN in a stack of Si₃N₄ on the polar faces of GaN, by its depth at interface 1, the Ga face, (0001), of GaN under Si₃N₄", "what_changes": "its depth, and with it the local bonds and strain, which differ from site to site", "about": "These values are gathered from the members' own records, and the series may have further members that aren't given here. A pair of members is compared in the methods that have both. The methods disagree on it if two put it in opposite orders, each by more than any stated margin, and it's otherwise too close to tell if one is within that margin. Signs are counted likewise. A percentage is null where the mean size is within the margin. Agreement between methods doesn't show that they're right.", "quantities": [{"quantity": "the barrier from the start, in eV", "methods_and_checks": ["Plane-wave PAW DFT, with waves that fade out about a cutoff of 510 eV and end at 561, the one k-point (¼, ¼, ¼) and 0.01 eV of Gaussian smearing. A learned potential proposed each route, and r²SCAN and HSE06 each relaxed its ends and its elastic band, unless a member's note says otherwise. The other hybrids are single points on HSE06's path, and the other functionals on r²SCAN's. Each member has its own lowest route, so the partner atoms can differ, as well as what the series changes. A route has a start and an end. Each is this route's own local minimum, with the reactants or the products side by side, and their lowest form can lie well under it. Against 10 measured activation energies of H₂'s reaction with dangling bonds and of the H's loss, with zero-point terms, HSE06 was 0.35 eV off on average (16% of their size). That missed our marks, but beat predicting no change between like cases. The others' mean misses were: HISS 0.36 eV (17%), r²SCAN 0.39 eV (18%). At the Si and Ge of a channel, its barriers counted from H₂ in the gas were on average 0.33 eV too low (21%), and its energies to free an H atom 0.48 eV too high (18%). Some of the measured barriers count from H₂ dissolved in the oxide, which could move that first error by 0.1 eV (6%) either way. Those are all in Si, SiGe, SiC or SiO₂, and no other material's, passivant's or step's energy was checked."], "members": [{"member": "at a depth of 1.4 Å (N133, which was bonded to four Ga)", "HSE06": 2.35, "HISS": 2.61, "r²SCAN": 2.3}, {"member": "at a depth of 3.9 Å (N104, which was bonded to four Ga)", "note": "In HSE06 and r²SCAN the top still has the start's bonds unstretched. They change between other images, where a top of their own wasn't climbed, and could be higher. In r²SCAN another route's end, with the products placed otherwise, lies 0.21 eV under this one's, so the barrier from there is that much higher.", "HSE06": 2.27, "HISS": 2.56, "r²SCAN": 2.21}, {"member": "at a depth of 6.5 Å (N71, which was bonded to four Ga)", "note": "In r²SCAN another route's end, with the products placed otherwise, lies 0.24 eV under this one's, so the barrier from there is that much higher.", "HSE06": 2.37, "HISS": 2.62, "r²SCAN": 2.28}], "agreement": {"margin": 0.05, "all methods": {"on_each_member's_sign": {"agree": 3, "disagree": 0}, "on_each_pair's_order": {"agree": 1, "disagree": 0, "too_close_to_tell": 2}}, "HISS against HSE06": {"on_each_member's_sign": {"agree": 3, "disagree": 0}, "on_each_pair's_order": {"agree": 1, "disagree": 0, "too_close_to_tell": 2}, "mean_difference": 0.267, "mean_absolute_difference_as_percent_of_the_mean_size": 11.4, "mean_absolute_difference_in_changes_between_members_as_percent_of_their_mean_size": 40.0}, "r²SCAN against HSE06": {"on_each_member's_sign": {"agree": 3, "disagree": 0}, "on_each_pair's_order": {"agree": 2, "disagree": 0, "too_close_to_tell": 1}, "mean_difference": -0.0667, "mean_absolute_difference_as_percent_of_the_mean_size": 2.9, "mean_absolute_difference_in_changes_between_members_as_percent_of_their_mean_size": 40.0}}}, {"quantity": "the reverse barrier, in eV", "methods_and_checks": ["Plane-wave PAW DFT, with waves that fade out about a cutoff of 510 eV and end at 561, the one k-point (¼, ¼, ¼) and 0.01 eV of Gaussian smearing. A learned potential proposed each route, and r²SCAN and HSE06 each relaxed its ends and its elastic band, unless a member's note says otherwise. The other hybrids are single points on HSE06's path, and the other functionals on r²SCAN's. Each member has its own lowest route, so the partner atoms can differ, as well as what the series changes. A route has a start and an end. Each is this route's own local minimum, with the reactants or the products side by side, and their lowest form can lie well under it. Against 10 measured activation energies of H₂'s reaction with dangling bonds and of the H's loss, with zero-point terms, HSE06 was 0.35 eV off on average (16% of their size). That missed our marks, but beat predicting no change between like cases. The others' mean misses were: HISS 0.36 eV (17%), r²SCAN 0.39 eV (18%). At the Si and Ge of a channel, its barriers counted from H₂ in the gas were on average 0.33 eV too low (21%), and its energies to free an H atom 0.48 eV too high (18%). Some of the measured barriers count from H₂ dissolved in the oxide, which could move that first error by 0.1 eV (6%) either way. Those are all in Si, SiGe, SiC or SiO₂, and no other material's, passivant's or step's energy was checked."], "members": [{"member": "at a depth of 1.4 Å (N133, which was bonded to four Ga)", "HSE06": 1.49, "HISS": 1.59, "r²SCAN": 1.34}, {"member": "at a depth of 3.9 Å (N104, which was bonded to four Ga)", "note": "In HSE06 and r²SCAN the top still has the start's bonds unstretched. They change between other images, where a top of their own wasn't climbed, and could be higher. In r²SCAN another route's end, with the products placed otherwise, lies 0.21 eV under this one's, so the barrier from there is that much higher.", "HSE06": 1.11, "HISS": 1.26, "r²SCAN": 1.0}, {"member": "at a depth of 6.5 Å (N71, which was bonded to four Ga)", "note": "In r²SCAN another route's end, with the products placed otherwise, lies 0.24 eV under this one's, so the barrier from there is that much higher.", "HSE06": 1.26, "HISS": 1.38, "r²SCAN": 1.16}], "agreement": {"margin": 0.05, "all methods": {"on_each_member's_sign": {"agree": 3, "disagree": 0}, "on_each_pair's_order": {"agree": 3, "disagree": 0}}, "HISS against HSE06": {"on_each_member's_sign": {"agree": 3, "disagree": 0}, "on_each_pair's_order": {"agree": 3, "disagree": 0}, "mean_difference": 0.123, "mean_absolute_difference_as_percent_of_the_mean_size": 9.6, "mean_absolute_difference_in_changes_between_members_as_percent_of_their_mean_size": 13.2}, "r²SCAN against HSE06": {"on_each_member's_sign": {"agree": 3, "disagree": 0}, "on_each_pair's_order": {"agree": 3, "disagree": 0}, "mean_difference": -0.12, "mean_absolute_difference_as_percent_of_the_mean_size": 9.3, "mean_absolute_difference_in_changes_between_members_as_percent_of_their_mean_size": 13.2}}}, {"quantity": "the reaction energy, in eV", "methods_and_checks": ["Plane-wave PAW DFT, with waves that fade out about a cutoff of 510 eV and end at 561, the one k-point (¼, ¼, ¼) and 0.01 eV of Gaussian smearing. A learned potential proposed each route, and r²SCAN and HSE06 each relaxed its ends and its elastic band, unless a member's note says otherwise. The other hybrids are single points on HSE06's path, and the other functionals on r²SCAN's. Each member has its own lowest route, so the partner atoms can differ, as well as what the series changes. A route has a start and an end. Each is this route's own local minimum, with the reactants or the products side by side, and their lowest form can lie well under it. Against 10 measured activation energies of H₂'s reaction with dangling bonds and of the H's loss, with zero-point terms, HSE06 was 0.35 eV off on average (16% of their size). That missed our marks, but beat predicting no change between like cases. The others' mean misses were: HISS 0.36 eV (17%), r²SCAN 0.39 eV (18%). At the Si and Ge of a channel, its barriers counted from H₂ in the gas were on average 0.33 eV too low (21%), and its energies to free an H atom 0.48 eV too high (18%). Some of the measured barriers count from H₂ dissolved in the oxide, which could move that first error by 0.1 eV (6%) either way. Those are all in Si, SiGe, SiC or SiO₂, and no other material's, passivant's or step's energy was checked."], "members": [{"member": "at a depth of 1.4 Å (N133, which was bonded to four Ga)", "HSE06": 0.86, "HISS": 1.03, "r²SCAN": 0.96}, {"member": "at a depth of 3.9 Å (N104, which was bonded to four Ga)", "note": "In HSE06 and r²SCAN the top still has the start's bonds unstretched. They change between other images, where a top of their own wasn't climbed, and could be higher. In r²SCAN another route's end, with the products placed otherwise, lies 0.21 eV under this one's, so the barrier from there is that much higher.", "HSE06": 1.16, "HISS": 1.3, "r²SCAN": 1.21}, {"member": "at a depth of 6.5 Å (N71, which was bonded to four Ga)", "note": "In r²SCAN another route's end, with the products placed otherwise, lies 0.24 eV under this one's, so the barrier from there is that much higher.", "HSE06": 1.11, "HISS": 1.25, "r²SCAN": 1.12}], "agreement": {"margin": 0.05, "all methods": {"on_each_member's_sign": {"agree": 3, "disagree": 0}, "on_each_pair's_order": {"agree": 2, "disagree": 0, "too_close_to_tell": 1}}, "HISS against HSE06": {"on_each_member's_sign": {"agree": 3, "disagree": 0}, "on_each_pair's_order": {"agree": 2, "disagree": 0, "too_close_to_tell": 1}, "mean_difference": 0.15, "mean_absolute_difference_as_percent_of_the_mean_size": 14.4, "mean_absolute_difference_in_changes_between_members_as_percent_of_their_mean_size": 10.0}, "r²SCAN against HSE06": {"on_each_member's_sign": {"agree": 3, "disagree": 0}, "on_each_pair's_order": {"agree": 2, "disagree": 0, "too_close_to_tell": 1}, "mean_difference": 0.0533, "mean_absolute_difference_as_percent_of_the_mean_size": 5.1, "mean_absolute_difference_in_changes_between_members_as_percent_of_their_mean_size": 30.0}}}]}